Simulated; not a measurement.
{"step": "Al(C2H5)(acac)* → Al(C2H5)* + acac*", "abbreviations": {"acac": "acetylacetonate, C5H7O2"}, "face": "RuAl(100)", "about": "Part of a network of reactions for the thermal atomic layer deposition of RuAl on itself. The slab was cut from the crystal at rev-vdW-DF2's lattice (a = 2.993 Å), and is 8.8 Å thick, with its lowest 57% of atoms held and Al outermost. In rev-vdW-DF2 it had the lowest surface energy of 8 endings of 5 low-index faces that aren't polar, each in its smallest cell, at chemical potentials midway between those of the film's equilibria with its two neighbouring solids. In rev-vdW-DF2's tests of this slab with Cl, CO and an adatom, a finer k-mesh than the energies' moved an energy of adsorption by up to 0.02 eV (0.9%), a wider cell (where the site was the same) by 0.02 eV (0.9%), and more held layers by 0.02 eV (1.2%), where the percentages are of those energies' mean size.", "method": "Plane-wave PAW DFT in our DFT code. rev-vdW-DF2 made the structures and vibrations, from starts that learned potentials proposed, and r²SCAN+rVV10, optB88-vdW and RPBE are single points on those structures. optB88-vdW is close kin to rev-vdW-DF2, so their agreement shows little, and RPBE has no dispersion, so it binds large fragments too weakly. A star marks what is adsorbed. Each fragment is alone in its cell on a clean face, where a film that grows is crowded and rough. Energies are electronic, with no zero-point energy unless they say so. The slab is Al72Ru54, with its lowest 72 atoms held, in a cell of 1.61 nm² by 27.5 Å, with a dipole correction. Its k-mesh is 2×2 shifted for structures and 3×3 for energies, which are extrapolated from a Gaussian smearing of 0.2 eV. Each energy had a search for lower electronic states. rev-vdW-DF2's also tested for a magnet, and the other methods have spin only where it found one. Wavenumbers are with the slab held still, so by the reduced mass the stretch of a bond to one of its atoms is too low, by up to about half where that atom is much the lighter. Reactants and products are each at their lowest found, and apart, from runs that aren't among those timed here. Atoms count as bonded within 1.22 times the sum of their covalent radii plus 0.1 Å, and hollows of different stacking aren't told apart.", "search": "The learned potential PET-MAD began 32 scans, and refined the lowest, which it also tried at 24 other places. Another learned potential climbed from 32 copies of the lowest tops. DFT tried 2 of the lowest paths, and a lower one may exist. Moves between sites and conformers are taken to be faster than the step. One calculator jumped between all these structures, which is the likely cause of any warning on its trajectory's energy.", "known_errors": ["Against 15 barriers of small molecules on Ru, Rh, Ir and NiAl, derived from measurements (three are those of functionals that match molecular beams, one of them RPBE), the mean absolute error was 0.41 eV (46% of the mean size) in rev-vdW-DF2, 0.50 (55%) in r²SCAN+rVV10, 0.35 (39%) in optB88-vdW and 0.16 (18%) in RPBE. On average rev-vdW-DF2 put the 7 from the gas 0.56 eV (77%) too low, the 5 splittings on the surface 0.29 eV (31%) too low and the 3 recombinations 0.28 eV (22%) too high. In rev-vdW-DF2, 29 differences between them of over 0.2 eV (0.87 on average) were 58% off, and 86% had the right sign. So rev-vdW-DF2 missed our pass mark (0.2 eV and 25%, with differences under 50% off and 85% right in sign). RPBE met it. Trends between faces are barely tested. No measured case had a halogen, a precursor or a large ligand, or was on Mo or a silicide.", "In all 26 whole reactions that were checked against tabulated enthalpies (of metal halides, carbonyls and RuO₄), all four methods put the way from the gaseous precursor to the film too far uphill, by a mean 1.6 to 1.9 eV a molecule (47% to 57% of the mean size). Their spread doesn't show this error, and how it's shared among the steps is unknown.", "A random 162 steps were searched again on PET-MAD alone, about three times as hard and from another seed. In rev-vdW-DF2 its top was over 0.1 eV lower (about 14% of a typical barrier) in 24, and that much higher in 11. Only 10 of the lower ones were converged saddles that lead to the products, and those were at most 0.5 eV lower.", "As a test of the program alone, VASP made r²SCAN+rVV10 single points on the same structures for 1099 steps of smaller fragments without spin. Its barriers differed from our DFT code's by a mean 0.004 eV (0.6% of their mean size), and by at most 0.03."], "outcome": "On the lowest proposed path DFT couldn't converge this step's saddle, so the barrier is only an estimate, which may be too high or too low. The top is no stationary point: DFT relaxed it with its reacting coordinates held where PET-MAD's path was highest, and with springs on any other bond within the adsorbate that was about to part. ", "reaction_energy_eV": {"rev-vdW-DF2": 1.93, "r²SCAN+rVV10": 2.37, "optB88-vdW": 1.99, "RPBE": 1.66, "range": "0.71 eV, 36% of their mean size (0.44 eV without RPBE)", "signs": "agree"}, "in_rev-vdW-DF2": {"apart": {"Al(C2H5)(acac)*": "Al to 3 Al and 1 Ru; C to 1 Al; O to 1 Al (×2)", "Al(C2H5)*": "Al to 4 Al and 1 Ru; C to 1 Al", "acac*": "O to 1 Al (×2); C to 1 Al (×2)"}, "at_the_top": {"bonds_to_the_slab_Å": {"Al1–Al(s)": [2.59, 2.65], "O14–Al(s)": [1.84], "O22–Al(s)": [1.84]}, "own_bonds_Å": {"Al1–C2": 2.0, "C2–C5": 1.54, "C9–C13": 1.5, "C13–O14": 1.29, "C13–C15": 1.4, "C15–C17": 1.41, "C17–C18": 1.5, "C17–O22": 1.29}, "bader_charge_e": -1.52, "bader_charges_e": {"Al1": 0.33, "C2": -0.65, "C5": 0.03, "C9": 0.01, "C13": 0.75, "O14": -1.36, "C15": -0.06, "C17": 0.76, "C18": 0.01, "O22": -1.35}, "work_function_eV": {"clean": 3.39, "with_it": 3.28}, "largest_move_of_a_slab_atom_Å": 0.18, "wavenumbers_cm-1": "28i 28 44 47 55 61 72 81 111 113 115 144 153 172 180 205 230 242 286 368 418 488 520 552 568 608 629 795 882 914 918 935 962 993 1006 1007 1015 1142 1190 1206 1243 1337 1339 1359 1379 1392 1408 1410 1412 1436 1443 1453 1476 1511 2910 2914 2917 2918 2955 2962 2971 2976 2978 3043 3046 3100"}}, "notes": ["Whatever has over nine atoms other than H is in a wider cell than the rest. Each energy is taken against its own cell's clean slab.", "In RPBE the top lies below the reactants or the products, so the barrier is only the rise to the higher of those."], "run_times": ["a search for a fragment's poses with the learned potential PET-MAD (148 atoms): 1,255 s on 16 vCPUs (Intel Xeon).", "a search for a step's saddles with the learned potential PET-MAD (148 atoms): 3,433 s on 16 vCPUs (AMD EPYC).", "rev-vdW-DF2 search for a saddle and its ends in our DFT code, with the learned potential PET-MAD choosing the steps (148 atoms): 3,885 s on 16 vCPUs (AMD EPYC).", "rev-vdW-DF2 relaxation of a slab in our DFT code (126 atoms): 84 s on 16 vCPUs (AMD EPYC).", "rev-vdW-DF2 single point on a slab in our DFT code, with a search for lower electronic states, 3 runs (126 to 148 atoms): 52 to 450 s each on 16 vCPUs (AMD EPYC).", "r²SCAN+rVV10 single point on a slab in our DFT code, with a search for lower electronic states, 2 runs (126 to 148 atoms): 274 to 325 s each on 16 vCPUs (AMD EPYC).", "optB88-vdW single point on a slab in our DFT code, with a search for lower electronic states, 2 runs (126 to 148 atoms): 91 to 126 s each on 16 vCPUs (AMD EPYC).", "RPBE single point on a slab in our DFT code, with a search for lower electronic states, 2 runs (126 to 148 atoms): 63 to 159 s each on 16 vCPUs (AMD EPYC).", "searches for saddles and their ends with a learned potential, and not DFT (148 atoms): 25 s on one shared H100.", "rev-vdW-DF2 force constants of an adsorbate by finite differences in our DFT code, 4 runs (148 atoms): 913 to 1,166 s each on 16 vCPUs (AMD EPYC)."]}